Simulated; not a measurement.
{"material": "Al0.75Sc0.25N with O on 6.25% of the anion sites and compensating vacancies on 2.08% of the cation sites, as a (0001) film at +2% biaxial strain", "series": ["Al0.75Sc0.25N with 3 O on anion sites and 1 cation vacancy, in a cell of 48 formula units, as a film: the strain changes"], "method": "Plane-wave PAW DFT in our DFT code, with static nuclei, in a neutral periodic cell of 48 formula units, Al35Sc12N45O3. Structures were searched with the learned potential PET-MAD, which also proposed the steps, and relaxed on r²SCAN+rVV10's forces at the k-point (¼, ¼, ¼). Values in r²SCAN, PBEsol and LDA are each relaxed again in that functional, on its own lattice, and HSE06's are single points on the r²SCAN+rVV10 structures. Energies, gaps and charges are taken on four k-points that include Γ, after a search for lower electronic states, which also tries spin in the main method, and in the others if the gap is narrow. A gap is between the last filled and the first empty level there, a defect's included. The smooth cutoff is centred at 570 eV, or 510 eV in HSE06. The film is a bulk cell with no surfaces, whose plane is held at this strain from the same composition's stress-free wurtzite phase (positive is tensile). Its height is free. The cations are in one fixed quasi-random arrangement. Coordinations are Hoppe's effective ones, with their weighted bond lengths. The dopants' and vacancies' sites aren't searched again in the reversed state, so it can differ in energy. Uniform reversal is a climbing elastic band on which the columns of atoms along c are held in step. The atoms are otherwise free. A barrier is its top over the starting state. That top wasn't tested for a second unstable direction, so a lower way may lie beside it. The polarisation is half the charge that a reversal moves along c, by Berry phases. Those phases, and the images' and the reversed state's energies, are at (¼, ¼, ¼). The steepest slope is the field along c at which the band's own path would run downhill throughout. Nothing is relaxed in a field, so it only estimates the intrinsic coercive field. Real films switch by nuclei and moving walls, at lower fields. The free path holds no atoms, and its barrier depends on the cell's size. It was searched with PET-MAD, on which its way between the saddles rests. The other methods have only the saddle that is highest in the main one.", "known_errors": ["The checks against measurements give mean differences, for r²SCAN+rVV10 unless another method is named. Our marks were set beforehand. A value's is in brackets, and changes between compositions or stresses have to be within 50% of their size, with 80% going the right way.", "The polarisation, against the remanent one of AlScN, AlBN, AlYN, AlGdN, GaScN and ZnMgO films: 7% off on 15 values (mark 10%); the changes are 37% off; 6 of 6 go the right way. This met our marks.", "The steepest slope of a uniform reversal's energy against its polarisation, in stress-free cells, against alloy films' coercive fields: 4.0 times as large on 9 values (mark 50%). This missed our marks. In clamped AlScN it's 6 times. Films switch by nuclei and moving walls.", "That slope's relative changes, against those of coercive fields: the changes are 39% off; 12 of 14 go the right way. This met our marks.", "Barriers have no measured values. Other dopants weren't checked, nor the effects of vacancies.", "VASP's r²SCAN+rVV10 differs by 1% on 6 barriers (of 228 meV per formula unit on average).", "In undoped crystals, on 24 barriers (of 409 meV per formula unit on average), the differences from the RPA are 3% for r²SCAN+rVV10, 4% for r²SCAN, 8% for PBEsol, 4% for LDA and 2% for HSE06.", "The free path is searched twice, the second time harder, and the lower sound one is kept. ", "Our DFT code warns that the Berry phases' mesh is coarse, but 2×2×4 k-points changed 7 polarisations by 0.2% at most.", "Another quasi-random arrangement of the dopants changed 12 uniform barriers by 4% on average, and 19 meV per formula unit at most."], "starting_state": {"r²SCAN+rVV10": {"a_A": 3.286, "c_A": 4.898, "c_over_a": 1.491, "mean_u": 0.4022, "least_and_most_buckling_of_a_column_A": [0.05, 0.6], "volume_per_cation_site_A3": 22.9, "by_element": {"Al": {"coordination": 4.0, "bond_A": 1.91, "bader_charge_e": 2.5}, "Sc": {"coordination": 4.1, "bond_A": 2.094, "bader_charge_e": 1.91}, "N": {"coordination": 3.8, "bond_A": 1.944, "bader_charge_e": -2.35}, "O": {"coordination": 2.7, "bond_A": 1.881, "bader_charge_e": -1.6}}, "mean_stress_in_the_plane_GPa": 6.3}, "gap_eV": {"r²SCAN+rVV10": 3.57, "HSE06": 4.47}}, "uniform_reversal": {"by the layered hexagonal structure": {"motion": "Each buckled layer flattens, and buckles the other way.", "barrier_meV_per_formula_unit": {"r²SCAN+rVV10": 161.8, "r²SCAN": 171.8, "PBEsol": 125.8, "LDA": 119.0, "HSE06": 164.1}, "polarisation_uC_per_cm2": {"r²SCAN+rVV10": 101.0, "r²SCAN": 101.6, "PBEsol": 98.8, "LDA": 99.2}, "steepest_slope_as_a_field_there_and_back_MV_per_cm": {"r²SCAN+rVV10": [19.3, 17.7], "r²SCAN": [20.2, 18.4], "PBEsol": [15.6, 14.3], "LDA": [15.3, 14.0]}, "reversed_state's_energy_meV_per_formula_unit": {"r²SCAN+rVV10": 9.6, "r²SCAN": 9.7, "PBEsol": 8.3, "LDA": 8.2}, "r²SCAN+rVV10": {"anions'_mean_travel_against_the_cations_A": 0.963, "effective_charge_of_an_anion_over_that_travel_e": -3.0, "images": {"charge_switched_uC_per_cm2": [0.0, 6.6, 15.6, 27.3, 43.5, 68.0, 101.1, 130.9, 155.2, 172.4, 184.8, 194.8, 201.9], "energy_meV_per_formula_unit": [0.0, 7.9, 30.2, 62.1, 101.1, 142.0, 161.5, 145.7, 108.7, 70.6, 39.2, 17.0, 9.6], "largest_force_left_eV_per_A": 0.03}}, "top": {"r²SCAN+rVV10": {"a_A": 3.286, "c_A": 4.369, "c_over_a": 1.33, "mean_u": 0.5001, "least_and_most_buckling_of_a_column_A": [-0.01, 0.0], "volume_per_cation_site_A3": 20.43, "by_element": {"Al": {"coordination": 4.0, "bond_A": 1.896, "bader_charge_e": 2.52}, "Sc": {"coordination": 4.6, "bond_A": 2.062, "bader_charge_e": 1.88}, "N": {"coordination": 4.0, "bond_A": 1.932, "bader_charge_e": -2.35}, "O": {"coordination": 2.8, "bond_A": 1.894, "bader_charge_e": -1.62}}, "mean_stress_in_the_plane_GPa": -15.1}, "gap_eV": {"r²SCAN+rVV10": 2.29, "HSE06": 3.14}}}}, "lowest_free_path_found": {"search": "PET-MAD relaxed 10 paths, towards 1 reversed state. The one that was kept, by its r²SCAN+rVV10 top, began as the route by the layered hexagonal structure, taken by single columns. It has 20 high summits in PET-MAD, of which r²SCAN+rVV10 refined 1.", "barrier_meV_per_formula_unit": {"r²SCAN+rVV10": 59.0, "r²SCAN": 58.2, "PBEsol": 54.9, "LDA": 55.8, "HSE06": 57.9}, "r²SCAN+rVV10": {"barrier_eV_per_cell": 2.83, "barrier_over_the_lowest_uniform_one": 0.36, "columns_at_the_top": {"under a fifth of the way": 12, "on their way": 3, "over four fifths of the way": 9}}, "top": {"r²SCAN+rVV10": {"a_A": 3.286, "c_A": 4.879, "c_over_a": 1.485, "mean_u": 0.4842, "least_and_most_buckling_of_a_column_A": [-0.56, 0.6], "volume_per_cation_site_A3": 22.81, "by_element": {"Al": {"coordination": 3.9, "bond_A": 1.902, "bader_charge_e": 2.5}, "Sc": {"coordination": 4.1, "bond_A": 2.088, "bader_charge_e": 1.91}, "N": {"coordination": 3.8, "bond_A": 1.935, "bader_charge_e": -2.35}, "O": {"coordination": 2.7, "bond_A": 1.885, "bader_charge_e": -1.6}}, "mean_stress_in_the_plane_GPa": 4.0}, "gap_eV": {"r²SCAN+rVV10": 3.3, "HSE06": 4.19}}}, "changes": {"from": "Al0.75Sc0.25N with O on 6.25% of the anion sites and compensating vacancies on 2.08% of the cation sites, as a (0001) film at 0% biaxial strain", "the barrier to uniform reversal by the layered hexagonal structure, in meV per formula unit": {"r²SCAN+rVV10": -121.2, "r²SCAN": -120.1, "PBEsol": -116.0, "LDA": -120.1, "HSE06": -119.8, "methods_agree_on_the_sign": "yes"}, "the barrier on the lowest free path found, in meV per formula unit": {"r²SCAN+rVV10": -13.3, "r²SCAN": -11.8, "PBEsol": -14.1, "LDA": -15.6, "HSE06": -12.0, "methods_agree_on_the_sign": "yes"}, "the polarisation that reverses by the layered hexagonal structure, in μC/cm²": {"r²SCAN+rVV10": -11.7, "r²SCAN": -11.3, "PBEsol": -12.7, "LDA": -13.5, "methods_agree_on_the_sign": "yes"}}, "r²SCAN+rVV10_structure_at_the_top_by_the_layered_hexagonal_structure": {"cell_A": [[9.857, 0.0, 0.0], [0.0, 11.382, 0.0], [0.0, 0.0, 8.739]], "fractional_positions": {"Al": "0.9962 0.0042 0.9748; 0.1523 0.2509 0.9768; 0.9969 0.1634 0.2274; 0.1649 0.4138 0.2243; 0.9964 0.0011 0.4749; 0.1549 0.2506 0.4723; 0.9922 0.1664 0.7225; 0.1556 0.4163 0.7228; 0.9952 0.4981 0.9722; 0.0023 0.6675 0.2288; 0.1613 0.9189 0.2290; 0.9955 0.5003 0.4769; 0.1632 0.7499 0.4740; 0.9958 0.6648 0.7203; 0.1593 0.9173 0.7202; 0.3272 0.1730 0.2264; 0.4986 0.4141 0.2272; 0.5044 0.2499 0.4752; 0.5106 0.7503 0.9694; 0.5029 0.9199 0.2273; 0.5053 0.7502 0.4790; 0.5063 0.9158 0.7222; 0.8351 0.2506 0.9727; 0.6677 0.1629 0.2325; 0.6725 0.9983 0.4756; 0.8320 0.2485 0.4781; 0.6713 0.1639 0.7201; 0.8361 0.4155 0.7246; 0.6768 0.5050 0.9715; 0.8377 0.7491 0.9728; 0.8395 0.9177 0.2316; 0.6718 0.5008 0.4811; 0.8381 0.7515 0.4769; 0.6771 0.6708 0.7228; 0.8382 0.9160 0.7183", "Sc": "0.1588 0.7512 0.9743; 0.3310 0.0003 0.9768; 0.5028 0.2550 0.9807; 0.3338 0.9985 0.4736; 0.3246 0.1723 0.7238; 0.5017 0.4218 0.7295; 0.3355 0.6584 0.2171; 0.3275 0.4913 0.4735; 0.3334 0.6648 0.7279; 0.6764 0.9969 0.9750; 0.8355 0.4129 0.2265; 0.6716 0.6699 0.2274", "N": "0.0000 0.0023 0.2280; 0.1576 0.2495 0.2212; 0.9959 0.1642 0.4757; 0.1451 0.4091 0.4720; 0.9983 0.0032 0.7218; 0.1449 0.2565 0.7286; 0.9928 0.1658 0.9746; 0.0114 0.5066 0.2204; 0.1597 0.7553 0.2268; 0.0001 0.6635 0.4768; 0.1530 0.9125 0.4735; 0.9971 0.5013 0.7284; 0.1531 0.7543 0.7216; 0.9878 0.6574 0.9728; 0.1526 0.9238 0.9755; 0.3327 0.0032 0.2267; 0.5011 0.2474 0.2309; 0.3282 0.1822 0.4706; 0.5164 0.4121 0.4790; 0.3325 0.9890 0.7226; 0.5108 0.2442 0.7245; 0.3180 0.1783 0.9796; 0.3320 0.4803 0.2318; 0.5007 0.7608 0.2230; 0.3347 0.6766 0.4740; 0.5140 0.9123 0.4765; 0.3167 0.4908 0.7147; 0.5159 0.7528 0.7255; 0.5034 0.9085 0.9731; 0.6706 0.9982 0.2317; 0.8325 0.2373 0.2312; 0.6670 0.1635 0.4752; 0.8336 0.4159 0.4807; 0.6728 0.9992 0.7192; 0.8309 0.2503 0.7199; 0.6778 0.1711 0.9772; 0.8343 0.4135 0.9703; 0.6572 0.4951 0.2226; 0.8488 0.7571 0.2309; 0.6717 0.6663 0.4798; 0.8358 0.9164 0.4759; 0.6825 0.5091 0.7297; 0.8381 0.7532 0.7189; 0.6737 0.6688 0.9705; 0.8493 0.9080 0.9742", "O": "0.1413 0.4070 0.9757; 0.5212 0.4267 0.9799; 0.3478 0.6806 0.9715"}}, "run_times": ["one route's r²SCAN+rVV10 relaxations and elastic bands in our DFT code, with starts and steps from PET-MAD (95 atoms): 654 s on 4 vCPUs (AMD EPYC).", "a search for paths with PET-MAD, and its r²SCAN+rVV10 saddles in our DFT code (95 atoms): 2,341 s on 8 vCPUs (AMD EPYC).", "a search for paths with PET-MAD, and its r²SCAN+rVV10 saddles in our DFT code (95 atoms): 6,113 s on 16 vCPUs (Intel Xeon).", "r²SCAN+rVV10 single points in our DFT code, with a search for lower electronic states and Bader charges (95 atoms): 264 s on 8 vCPUs (AMD EPYC).", "the phases, bands and saddle relaxed again in r²SCAN, in our DFT code, with steps from PET-MAD (95 atoms): 578 s on 8 vCPUs (AMD EPYC 9755).", "r²SCAN single points in our DFT code, with a search for lower electronic states (95 atoms): 247 s on 8 vCPUs (AMD EPYC 9755).", "the phases, bands and saddle relaxed again in PBEsol, in our DFT code, with steps from PET-MAD (95 atoms): 306 s on 8 vCPUs (AMD EPYC 9755).", "PBEsol single points in our DFT code, with a search for lower electronic states (95 atoms): 69 s on 8 vCPUs (AMD EPYC 9755).", "the phases, bands and saddle relaxed again in LDA, in our DFT code, with steps from PET-MAD (95 atoms): 306 s on 8 vCPUs (AMD EPYC 9755).", "LDA single points in our DFT code, with a search for lower electronic states (95 atoms): 49 s on 8 vCPUs (AMD EPYC 9755).", "HSE06 single points in our DFT code, with a search for lower electronic states (95 atoms): 25 s on one H100.", "r²SCAN+rVV10 single points in our DFT code, with a search for lower electronic states and Berry phases (95 atoms): 286 s on 8 vCPUs (AMD EPYC).", "r²SCAN single points in our DFT code, with a search for lower electronic states and Berry phases (95 atoms): 339 s on 8 vCPUs (AMD EPYC 9755).", "PBEsol single points in our DFT code, with a search for lower electronic states and Berry phases (95 atoms): 94 s on 8 vCPUs (AMD EPYC 9755).", "LDA single points in our DFT code, with a search for lower electronic states and Berry phases (95 atoms): 123 s on 8 vCPUs (AMD EPYC 9755)."]}